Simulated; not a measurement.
{"formula": "C8H4N16O2", "space_group": "P2_1/c", "property": "refractive index and optical absorption", "method": {"name": "r²SCAN+rVV10 by independent particles, moved to HSE06's gap, without excitons, local fields, phonons or spin–orbit coupling", "program": "dft", "known_error": "In our tests on three crystals of molecules or rare-gas atoms the refractive index was 6 to 9% too high, partly because their relaxed cells are denser than the measured ones."}, "notes": ["Local fields, which are strong in a molecule or a molecular ion, would lower the index most along its bonds, and can halve the birefringence, though they hardly changed a carbonate's.", "The onsets rest on HSE06's gap, which is too narrow in such crystals, and leave out excitons, which lower a real edge and so take back much of that error, or reverse it. In our two tests, that gap lay 0.3 and 0.4 eV above the measured edge of absorption.", "Coordinates of k are in the reciprocal axes of the conventional cell."], "caution": "The crystal's structure or ground state is in some doubt; see the notes after the results.", "structure": {"cell": {"a": 8.643, "b": 6.685, "c": 11.298, "beta": 91.01}, "sites": [["C", "4e", 0.0094, 0.2209, 0.406], ["C", "4e", 0.1793, 0.7134, 0.2692], ["C", "4e", 0.4331, 0.6865, 0.3649], ["C", "4e", 0.4447, 0.2196, 0.5667], ["H", "4e", 0.0857, 0.2344, 0.4826], ["H", "4e", 0.2407, 0.6716, 0.9293], ["O", "4e", 0.3546, 0.0274, 0.1544], ["N", "4e", 0.0639, 0.2267, 0.8006], ["N", "4e", 0.0326, 0.7294, 0.7902], ["N", "4e", 0.1307, 0.643, 0.0777], ["N", "4e", 0.228, 0.6333, 0.1675], ["N", "4e", 0.2816, 0.7549, 0.8599], ["N", "4e", 0.3176, 0.1767, 0.0799], ["N", "4e", 0.4368, 0.0474, 0.5], ["N", "4e", 0.4901, 0.5306, 0.3108]], "relaxed_in": "r²SCAN+rVV10", "starting_structure": "a measured one from the Crystallography Open Database"}, "values": {"refractive_index_at_long_wavelengths": 1.88, "electronic_permittivity": 3.55, "refractive_index_at_589_nm": 1.98, "refractive_index_at_589_nm_by_polarisation": {"at 18° from c": 1.93, "along b": 1.93, "at 19° from a": 2.08}, "birefringence_at_long_wavelengths": 0.18, "birefringence_at_589_nm": 0.151, "abbe_number": 9.9, "onset_of_direct_absorption_at_1_per_μm_eV": 2.84, "onset_above_band_gap_eV": 0.04, "onset_of_direct_absorption_at_10_per_μm_eV": 3.26, "direct_absorption_at_589_nm_per_μm": 0, "efficiency_of_an_ideal_solar_cell_0.5_μm_thick_by_direct_absorption_percent": 6.3}, "ground_state": {"method": "r²SCAN+rVV10", "program": "dft", "energy_above_hull_meV_per_atom": 601, "magnetic_order": "none"}, "notes_on_the_results": {"notes": ["Every transition is moved up by 1.23 eV, which makes the least direct gap 2.80 eV, as in HSE06. That is also its band gap.", "The transition across r²SCAN+rVV10's least direct gap, at the zone-boundary point k = (0.5, 0, 0), is weak: its Kane energy 2|p|²/m is 0.02 eV, as a mean over polarisations. The first transition at that point whose mean Kane energy is 1 eV or more lies 1.93 eV higher.", "Some polarisation reaches 1 per μm at 2.81 eV, and at 2.91 eV all of them do, a spread of 0.11 eV. The first polarisation lies along b and the last nearly perpendicular to the ab plane, 90° apart.", "Up to 10 eV, the mean ε₂, smoothed by 0.1 eV, has 6 peaks, of which the lowest in energy and the most prominent are 0.85 at 3.3 eV, 3.8 at 3.7 eV, 6.4 at 4.8 eV and 4.6 at 7.4 eV.", "Sunlight (AM1.5G) offers 3.1 mA/cm² above the band gap of 2.80 eV, of which a film 500 nm thick on a mirror, with no reflection at its front, absorbs 2.7. With only the radiative loss of a perfect absorber with that gap, a film's efficiency would be 6.3%.", "The remaining notes are on the crystal's structure and ground state.", "The crystal's relaxation moved far from the starting structure.", "Its volume ends 8% smaller than in the measured structure from which it began. The calculation leaves out thermal and zero-point expansion.", "In our tests on crystals of molecules, so narrow a gap in r²SCAN+rVV10 was typically 25 to 40% narrower than HSE06's, which may itself be too narrow."]}, "run_times": {"this_property": ["HSE06 single point with band energies (60 atoms, 18 k-points, bands at 6 k-points): 48 s on 32 vCPUs (Intel Xeon).", "r²SCAN+rVV10 single point with independent-particle optics (60 atoms, 32 k-points, 16-point k-mesh for the optics, 281 bands, k·p interpolation between the k-points): 42 s on 16 vCPUs (Intel Xeon).", "r²SCAN+rVV10 single point with independent-particle optics (60 atoms, 32 k-points, 1 k-point for the optics, 79 empty bands): 28 s on 16 vCPUs (Intel Xeon).", "Together these used 44 vCPU-minutes."]}}